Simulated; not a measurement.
{"formula": "Pd6GaBi", "space_group": "P4/mmm", "property": "Bader charges", "method": {"name": "r²SCAN, with Bader's analysis of the density", "program": "our DFT code", "known_error": "In our tests on over 100 crystals, our DFT code's and VASP's mean charges of an element differed by 0.01 e in the median, and by about 0.3 e at most, in perchlorates, where our DFT code's match a calculation with all the electrons."}, "notes": ["Sites are numbered by element in the order of the structure's list, and are given only where an element's atoms differ by 0.05 e or more.", "A Bader charge is not an oxidation state: in a salt it's usually smaller, and in an alloy it also counts how the atoms share the space.", "Our own script averages the atoms' charges, and gives any maximum of the density on a bond between two like atoms of a non-metal or metalloid to those atoms.", "Electrons between the atoms, as in an electride, count as an atom's unless the density has a maximum there.", "The values leave out spin–orbit coupling."], "values": {"mean_charges_e": {"Pd": -0.23, "Ga": 0.68, "Bi": 0.73}, "charges_of_unlike_sites_e": {"Pd1": -0.19, "Pd2": -0.25, "Pd3": -0.24}, "mean_basin_volumes_Å3": {"Pd": 16.1, "Ga": 12.2, "Bi": 18.3}}, "structure": {"cell": {"a": 4.01, "c": 7.911}, "sites": [["Pd", "1a", 0, 0, 0], ["Pd", "1b", 0, 0, 0.5], ["Pd", "4i", 0, 0.5, 0.2343], ["Ga", "1c", 0.5, 0.5, 0], ["Bi", "1d", 0.5, 0.5, 0.5]], "relaxed_in": "r²SCAN", "starting_structure": "a calculated one from the Alexandria database"}, "ground_state": {"method": "r²SCAN", "program": "our DFT code", "energy_above_hull_meV_per_atom": 7, "magnetic_order": "none"}, "run_times": {"this_property": ["Our DFT code, r²SCAN single point with Bader charges (8 atoms, 720 k-points): 22 s on 4 vCPUs (AMD EPYC)."]}}